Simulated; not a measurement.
{"subject": "Segregation of O as an interstitial to the Σ3 (112)[1-10] symmetric tilt boundary of NiAl (CsCl type)", "series": ["Guests as interstitials at the Σ3 (112)[1-10] symmetric tilt boundary of NiAl (CsCl type), in which the guest changes", "O as an interstitial at the grain boundaries of NiAl (CsCl type), in which the boundary changes"], "method": "Plane-wave PAW r²SCAN, at a cutoff of 540 eV, with no spin–orbit coupling, zero-point energy or entropy. The periodic cell has 176 sites and one guest for every 0.80 nm² of the boundary, 9.5 Å from its images. Its size is fixed, and its second boundary, whose atoms are held, is 13.0 Å away. The learned potential PET-MAD proposed forms at the boundary from 65 starts. r²SCAN relaxed 8 of those forms, mostly the likeliest to be lowest. The perfect crystal, in a cell of 128 sites, was searched likewise. The potential also started the guest on the host's sites, with that atom pushed into a hole or onto the face, and in further holes. Forms that DFT found lower from those are included. Throughout, the perfect crystal included, the guest is an added atom. It may prefer another sort of site, which isn't compared here. A guest beside a vacancy wasn't tried, and a large one may lie lower there. Relaxations ran to 0.015 eV/Å, looser than the program's default, on 5 k-points with a Gaussian smearing of 0.25 eV. Each energy is a single point on 29 k-points, at a smearing of 0.15 eV, with a search for lower electronic states, extrapolated to no smearing. In those the program solves a few k-points and interpolates to the rest, which isn't its default, and the search's trials take a coarser mesh. The other cells' meshes are about as dense. The other methods are such single points on r²SCAN's lowest structures, scaled to their own volume of NiAl: PBEsol (510 eV, lengths × 0.9993) and RPBE (510 eV, lengths × 1.0186). Neighbours are an element's atoms up to 1.25 times as far as its nearest. A Bader charge is left out where the program warned that the basins are ill-defined. A segregation energy is a form's energy less that of the guest's lowest form in the perfect crystal, so a negative one means that the boundary binds it. Whether the guest would dissolve or precipitate isn't tested.", "known_errors": "In our tests on 6 cases in conducting compounds, twice the area moved the lowest segregation energy by 0.03 eV on average (3% of the mean size, and at most 0.05 eV), and the change in the work of separation by 0.02 eV on average (2% of the mean size, and at most 0.03 eV). Harder searches on other potentials found a form over 0.05 eV lower, in the bulk or at the boundary, in 1 of 20 random cases, and on the faces in 1 of 20. The wider cells were of NiAl, RuAl and TiN, the searches were in those, ZrN and TaN, and neither had a silicide or an antisite. An added guest in a conducting compound has many forms. ", "lab_check": "Too few measurements could be compared to pass or fail our segregation energies in conducting compounds. Against the only one, a loosely measured free energy in NiAl, r²SCAN bound the guest too strongly, by 438% of the measured size.", "clean_boundary": {"method": "r²SCAN", "crystal": "CsCl type", "sigma": 3, "disorientation_deg": 60.0, "energy_J_m2": 0.427, "excess_volume_A": 0.12, "work_of_separation_J_m2": 3.9, "roomiest_hole_radius_A": 1.81, "roomiest_hole_radius_in_the_bulk_A": 1.6, "repeat_in_coincidence_cells": 1, "found_by": "A search of 1,011 trials on interatomic potentials, ranked by the learned PET-MAD, varied the grains' slide, the boundary's number of atoms and its repeat, at the crystal's composition. r²SCAN relaxed the lowest candidates, and this is the lowest of those that ended soundly, or the simplest that ties with it."}, "in_the_perfect_crystal": [{"form": "interstitial", "r²SCAN": {"nearest_site_of_the_clean_cell_A": 1.59, "guest_to_neighbours_A": {"Al": [1.77, 1.77], "Ni": [1.92, 1.92]}, "guest_Voronoi_volume_A3": 8.4, "largest_move_of_the_host_A": 0.33, "guest_Bader_charge_e": -1.6}}], "at_the_boundary": [{"form": "interstitial, on the plane", "such_places_per_nm2": 9.96, "r²SCAN": {"nearest_site_of_the_clean_cell_A": 1.62, "guest_to_neighbours_A": {"Al": [1.79, 1.79, 1.8], "Ni": [1.96]}, "guest_Voronoi_volume_A3": 8.7, "largest_move_of_the_host_A": 0.34, "guest_Bader_charge_e": -1.75, "segregation_energy_eV": -1.07}}, {"form": "interstitial, on the plane", "such_places_per_nm2": 4.98, "r²SCAN": {"nearest_site_of_the_clean_cell_A": 1.65, "guest_to_neighbours_A": {"Al": [1.79, 1.79], "Ni": [2.04, 2.1, 2.11]}, "guest_Voronoi_volume_A3": 8.5, "largest_move_of_the_host_A": 0.3, "guest_Bader_charge_e": -1.61, "segregation_energy_eV": -0.59}}, {"form": "interstitial, 3.8 Å from the plane", "such_places_per_nm2": 19.91, "r²SCAN": {"nearest_site_of_the_clean_cell_A": 1.53, "guest_to_neighbours_A": {"Al": [1.79, 1.8], "Ni": [1.91, 1.92]}, "guest_Voronoi_volume_A3": 8.3, "largest_move_of_the_host_A": 0.39, "guest_Bader_charge_e": -1.61, "segregation_energy_eV": -0.17}}, {"form": "interstitial, 3.6 Å from the plane", "such_places_per_nm2": 19.91, "r²SCAN": {"nearest_site_of_the_clean_cell_A": 1.58, "guest_to_neighbours_A": {"Al": [1.76, 1.77], "Ni": [1.93, 1.95]}, "guest_Voronoi_volume_A3": 8.5, "largest_move_of_the_host_A": 0.35, "segregation_energy_eV": -0.1}}, {"form": "interstitial, 1.3 Å from the plane", "such_places_per_nm2": 19.91, "r²SCAN": {"nearest_site_of_the_clean_cell_A": 1.46, "guest_to_neighbours_A": {"Al": [1.75, 1.76], "Ni": [1.94, 2.01]}, "guest_Voronoi_volume_A3": 8.8, "largest_move_of_the_host_A": 0.37, "guest_Bader_charge_e": -1.59, "segregation_energy_eV": -0.08}}, {"form": "interstitial, 3.8 Å from the plane", "such_places_per_nm2": 19.91, "r²SCAN": {"nearest_site_of_the_clean_cell_A": 1.53, "guest_to_neighbours_A": {"Al": [1.75, 1.76], "Ni": [1.93, 1.96]}, "guest_Voronoi_volume_A3": 8.5, "largest_move_of_the_host_A": 0.28, "guest_Bader_charge_e": -1.59, "segregation_energy_eV": -0.08}}], "lowest_form": {"segregation_energy_eV": {"r²SCAN": -1.07, "PBEsol": -0.95, "RPBE": -0.97}, "agreement": "The methods agree on the sign. In r²SCAN, PBEsol and RPBE the boundary binds the guest. They span 0.12 eV, or 11% of the largest."}, "cohesion": {"method": "The cell is parted at a weak cut, though not the weakest, by 13 Å of vacuum, with a dipole correction, and relaxed. The change in the work of separation is the guest's energy on the faces less that in its lowest form at the boundary (Rice and Wang's measure), so a positive one strengthens it and a negative one embrittles it. This is ideal brittle parting, with no plasticity, and it matters only as far as the guest gathers there. r²SCAN relaxed 4 of the potential's forms on the faces.", "lab_check": "Too few measurements could be compared to pass or fail our changes to cohesion in conducting compounds. r²SCAN had the right sign for 0 of 2 guests that mechanical tests find to strengthen NiAl's boundaries, or for 2 of 2 with the guest left where the cut finds it. No other compound was checked.", "with_the_guest_in_its_lowest_form_on_or_just_under_either_face": {"form": "added, 1.3 Å beyond the outermost plane of a face that ends in Al and Ni, with an atom of Ni pushed out of its site", "r²SCAN": {"site_without_the_guest": {"neighbours": "5 Al at a mean 2.41 Å and 3 Ni at a mean 2.73 Å"}, "guest_to_the_pushed_atom_A": 3.11, "guest_off_that_site_A": 1.95, "guest_to_neighbours_A": {"Al": [1.72, 1.74]}, "largest_move_of_the_host_but_for_the_pushed_atom_A": 1.95, "guest_Bader_charge_e": -1.69, "change_in_work_function_eV": 0.15, "segregation_energy_eV": -3.01}, "change_in_work_of_separation_eV_per_guest": {"r²SCAN": -1.95, "PBEsol": -1.93, "RPBE": -1.84}, "at_this_coverage": {"r²SCAN": {"J_m2": -0.39, "percent_of_the_clean_work": -10.0}}, "agreement": "The methods agree on the sign. In r²SCAN, PBEsol and RPBE it lowers the work of this parting, which may not be the easiest. They span 0.11 eV, or 6% of the largest."}, "with_the_guest_left_where_that_cut_finds_it": {"form": "added, 0.7 Å beyond the outermost plane of a face that ends in Al and Ni", "r²SCAN": {"guest_to_neighbours_A": {"Al": [1.76, 1.86], "Ni": [1.91]}, "largest_move_of_the_host_A": 0.32, "guest_Bader_charge_e": -1.59, "change_in_work_function_eV": 0.13, "segregation_energy_eV": -2.97}, "change_in_work_of_separation_eV_per_guest": {"r²SCAN": -1.9, "PBEsol": -1.85, "RPBE": -1.81}, "at_this_coverage": {"r²SCAN": {"J_m2": -0.38, "percent_of_the_clean_work": -9.7}}, "agreement": "The methods agree on the sign. In r²SCAN, PBEsol and RPBE it lowers the work of this parting, which isn't the easiest. They span 0.09 eV, or 5% of the largest."}}, "structure": {"about": "The lowest form at the boundary, relaxed in r²SCAN, in Å, from the guest outwards. The boundary is normal to z.", "cell": [[8.1, 4.96, 0.0], [-8.1, 4.96, 0.0], [0.0, 0.0, 25.951]], "atoms": "O 0.00 0.00 0.00; Al 1.05 -0.41 1.39; Al 1.05 -0.40 -1.40; Al -1.16 1.37 -0.01; Ni -1.34 -1.43 0.00; Ni 1.02 2.23 1.27; Ni 1.01 2.23 -1.28; Ni -1.13 0.49 2.55; Ni -1.13 0.50 -2.55; Ni 0.96 -2.84 -1.30; Ni 0.96 -2.84 1.29; Ni 3.04 -1.22 -0.01; Al 3.02 1.30 0.00; Al -1.07 -2.03 2.42; Al -1.07 -2.02 -2.43; Al -3.11 -0.36 1.33; Al -3.11 -0.36 -1.33; Ni 3.02 0.51 2.34; Ni 3.02 0.51 -2.34; Al -1.05 -3.75 0.00; Ni -1.03 3.75 -0.01; Ni 0.92 -1.21 3.60; Al 0.96 1.30 3.56; Ni 0.92 -1.20 -3.61; Al 0.96 1.31 -3.57; Al -1.05 2.93 2.40; Al -1.05 2.93 -2.41; Ni -3.08 2.12 1.28; Ni -3.08 2.13 -1.29; Al 2.99 -2.02 2.40; Al 2.99 -2.02 -2.41; Ni -3.09 -2.82 1.27; Ni -3.09 -2.82 -1.28; Al 3.00 2.96 2.40; Al 3.00 2.96 -2.41; Ni -3.10 -1.19 3.61; Ni -3.10 -1.19 -3.62; Al -1.08 -0.38 4.79; Al -1.07 -0.37 -4.80; Al -3.12 1.31 3.61; Al -3.12 1.31 -3.61; Al 5.03 -0.38 1.31; Al 5.03 -0.38 -1.32; Al 0.95 -3.67 3.58; Al 0.95 -3.67 -3.59; Ni -5.13 -1.20 -0.01; Al -5.12 1.29 0.00; Ni 0.96 3.77 3.60; Ni 0.96 3.77 -3.61; Ni -1.07 2.12 4.77; Ni -1.07 2.12 -4.78; Al 2.98 -0.36 4.72; Al 2.98 -0.36 -4.73; Ni -1.08 -2.86 4.77; Ni -5.12 0.48 2.37; Ni -1.08 -2.86 -4.77; Ni -5.12 0.48 -2.38; Ni 0.96 0.45 5.89; Ni 2.99 2.12 4.74; Ni 0.96 0.45 -5.90; Ni 2.99 2.12 -4.75; Ni 2.96 -2.84 4.75; Ni 5.01 -1.20 3.59; Ni 2.96 -2.83 -4.76; Ni 5.01 -1.20 -3.59; Al 5.02 1.29 3.57; Al 5.01 1.30 -3.58; Al 0.95 -2.02 5.93; Al 0.95 -2.02 -5.94; Al 0.96 2.93 5.92; Al 0.96 2.94 -5.93; Ni -3.10 0.45 5.92; Ni -3.10 0.45 -5.93; Al -3.10 -2.03 5.93; Al -5.12 -0.36 4.75; Al -5.12 -0.36 -4.75; Al -3.10 -2.02 -5.94; Al -7.14 -0.35 1.31; Al -7.14 -0.35 -1.32; Al -1.07 1.29 7.08; Al -1.07 1.29 -7.09; Ni -1.07 -1.19 7.12; Al -3.10 2.94 5.92; Ni -1.07 -1.18 -7.13; Al -3.10 2.94 -5.93; Ni 7.04 0.46 2.38; Ni 7.04 0.46 -2.39; Ni 5.01 0.45 5.89; Ni 5.01 0.45 -5.90; Ni 2.98 -1.17 7.09; Al 2.98 1.30 7.07; Ni 2.98 -1.17 -7.10; Al 2.98 1.30 -7.08; Al -1.07 -3.67 7.08; Al -1.07 -3.67 -7.09; Ni -1.07 3.77 7.09; Ni -1.07 3.77 -7.10; Al 0.96 -0.36 8.26; Al 0.96 -0.36 -8.26; Al 7.03 -0.37 4.74; Al 7.03 -0.37 -4.75; Ni 0.96 2.12 8.25; Ni 0.96 2.12 -8.26; Ni 0.95 -2.84 8.25; Ni 0.95 -2.84 -8.26; Al -5.13 1.30 7.08; Al -3.10 -0.37 8.27; Ni -5.12 -1.17 7.10; Al -5.13 1.30 -7.08; Ni -5.12 -1.17 -7.11; Al -3.10 -0.36 -8.27; Ni -3.10 2.12 8.24; Ni -3.10 2.12 -8.25; Ni -3.10 -2.84 8.25; Ni -3.10 -2.84 -8.26; Ni -7.15 0.45 5.90; Ni -7.15 0.45 -5.90; Ni -1.07 0.47 9.40; Ni -1.07 0.47 -9.41; Al 5.00 -0.37 8.25; Al 5.01 -0.37 -8.26; Al -1.07 -2.03 9.43; Al -1.07 -2.03 -9.43; Ni 2.98 0.47 9.39; Ni 2.98 0.47 -9.40; Al -1.07 2.93 9.42; Al -1.07 2.93 -9.42; Al 2.98 -2.02 9.42; Al 2.98 -2.02 -9.42; Al 2.98 2.93 9.42; Al 2.98 2.94 -9.43; Al 0.95 1.28 10.59; Ni -5.12 0.47 9.40; Ni -5.12 0.47 -9.40; Al 0.95 1.28 -10.60; Ni 0.95 -1.21 10.63; Ni 0.95 -1.21 -10.63; Al -7.15 -0.37 8.26; Al -7.15 -0.37 -8.26; Al -3.10 1.28 10.59; Al -3.10 1.28 -10.60; Ni -3.10 -1.21 10.63; Ni -3.10 -1.21 -10.63; Al 0.95 -3.68 10.59; Al 0.95 -3.68 -10.60; Ni 0.95 3.75 10.62; Ni 0.95 3.75 -10.63; Al -1.07 -0.38 11.67; Al -1.07 -0.38 -11.67; Ni 7.03 0.47 9.40; Ni 7.03 0.47 -9.41; Al 5.00 1.28 10.59; Al 5.00 1.28 -10.60; Ni 5.00 -1.21 10.62; Ni 5.00 -1.21 -10.63; Ni -1.07 2.07 11.71; Ni -1.07 2.07 -11.72; Al 2.98 -0.38 11.67; Al 2.98 -0.38 -11.67; Ni -1.07 -2.89 11.71; Ni -1.07 -2.89 -11.72; Ni 2.98 2.07 11.71; Ni 2.98 2.07 -11.72; Ni 2.98 -2.89 11.71; Ni 2.98 -2.89 -11.72; Al -5.12 -0.38 11.67; Al -5.12 -0.38 -11.67; Ni 0.95 0.46 12.97; Al 0.95 -2.02 12.97; Al 0.95 2.94 12.97; Ni -3.10 0.46 12.97; Al -3.10 -2.02 12.97; Al 7.03 -0.38 11.67; Al 7.03 -0.38 -11.67; Al -3.10 2.94 12.97; Ni 5.00 0.46 12.97; Ni -7.15 0.46 12.97"}, "run_times": ["relaxations with the learned potential PET-MAD, which propose the guest's sites, 4 runs (128 to 176 atoms): 136 to 465 s each on 16 vCPUs (AMD EPYC).", "r²SCAN relaxation, 2 runs (128 to 129 atoms): 140 to 430 s each on 8 vCPUs (AMD EPYC).", "r²SCAN single point, with a search for lower electronic states, in the DFT code, 5 runs (128 to 177 atoms): 41 to 94 s each on one H100.", "r²SCAN single point, with a search for lower electronic states, in the DFT code, 7 runs (129 to 177 atoms): 42 to 78 s each on one H200.", "PBEsol stresses of the perfect crystal, for its lattice, in the DFT code (2 atoms): 5 s on 16 vCPUs (AMD EPYC).", "PBEsol single point, with a search for lower electronic states, in the DFT code, 2 runs (128 to 129 atoms): 19 to 24 s each on one H200.", "RPBE stresses of the perfect crystal, for its lattice, in the DFT code (2 atoms): 7 s on 16 vCPUs (AMD EPYC).", "RPBE single point, with a search for lower electronic states, in the DFT code, 3 runs (129 to 177 atoms): 21 to 23 s each on one H200.", "RPBE single point, with a search for lower electronic states, in the DFT code, 4 runs (128 to 177 atoms): 23 to 38 s each on one H100.", "r²SCAN relaxation, 7 runs (176 to 177 atoms): 12 to 19 s each on one H200.", "r²SCAN relaxation, 10 runs (176 to 177 atoms): 10 to 26 s each on one H100.", "PBEsol single point, with a search for lower electronic states, in the DFT code, 5 runs (176 to 177 atoms): 33 to 64 s each on one H100."]}